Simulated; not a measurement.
{"property": "core-level binding energies and their shifts (XPS)", "surface": "Ru(0001), with a quarter layer of O in hcp hollows (2×2)", "species": "CH2F2 (difluoromethane), adsorbed whole. 1 of its F is bonded to 1 Ru of the surface.", "structure_from": "r²SCAN+rVV10 in our DFT code relaxed it, after a search with a learned potential. It's the lowest structure found in which the adsorbate stays whole, and its reactions, which may lead lower, weren't searched for. In that functional it lies at -0.52 eV from the clean slab and the free adsorbate.", "series": ["Core levels after adsorption of the fluoromethanes on Ru(0001), with a quarter layer of O in hcp hollows (2×2), changing the number of F", "Core levels after adsorption of compounds of C on Ru(0001), with a quarter layer of O in hcp hollows (2×2), changing the ligands", "Core levels after adsorption of CH2F2 on the metals, nitrides and oxides that meet in selective deposition, changing the surface", "Core levels after adsorption of CH2F2 on Ru(0001), changing how the surface is ended"], "slab": "The slab was cut from the bulk crystal, with 4 atomic layers. The lowest 2 are held at the bulk's places. Here its cell has 64 Ru, 4 O, C, 2 H and 2 F in all, on 1.01 nm², which makes 0.99 of the added species per nm².", "definition": "A binding energy is the energy that takes one electron out of that atom's core shell, with the other electrons relaxed and the nuclei held, as in the main line of an X-ray photoelectron spectrum (XPS). It counts from the Fermi level. For a shift from a gas, the clean face's work function is added. A shift is this line less the other, so that a positive one is a higher binding energy. Its initial-state part is the change in the depth of the shell's Kohn–Sham level without a hole, and its final-state part is the rest, which is negative where the hole is better screened. Satellites, multiplets and vibrations are left out.", "method": "Plane-wave PAW DFT in VASP 6.6.1, in r²SCAN, RPBE and PBEsol, all on that one structure, with a cutoff of 450 eV, real-space projectors, Gaussian smearing of 0.15 eV, a shifted 3×3 mesh, and the Coulomb kernel cut off across the vacuum. The PAW files are Ru, O, C, H and F. Each energy is the difference of two self-consistent total energies, with and without the hole (ΔSCF). The hole is spherical and has no spin, and the rest of the core is frozen. The runs have no spin. The electron goes to the Fermi level. Our own classical correction, for a charge and its mirror image with the calculated dipole, takes out the repulsion of the hole's periodic images. Charges are Bader's, from critic2, and count the hole's own. They're only a rough guide to a shift, since a hole makes its atom's basin swell, and the border between two atoms of one element moves easily. So a species' gain of Bader electrons overstates what the hole draws from the slab, most of all where its atom is bonded to the surface. A bond here is a distance within about 0.4 Å of the sum of two covalent radii.", "scale": "The calculation gives only differences, so each functional is made to match one measured line of each element, which no shift depends on: F 1s at 694.31 eV in HF gas (as given by Beach, 1985); C 1s at 290.84 eV in CH4 gas (as given by Wang and Chong, 2025); Ru 3d5/2 at 280 eV from the Fermi level in ruthenium (as given by the X-Ray Data Booklet).", "known_errors": "Our lab check was on faces of metals, clean and with atoms or small molecules. r²SCAN missed 19 measured shifts of the substrate's own top atoms by 0.07 eV on average, or 20% of their mean size (RPBE by 0.06 eV and PBEsol by 0.06 eV), and by 0.1 at most, and had the right sign in 15 of the 15 of 0.2 eV or more. It missed 34 binding energies by 0.20 eV on average, or 0.05% (RPBE by 0.26 eV and PBEsol by 0.27 eV), and by 0.7 at most. In a change of those from one species or surface to another it missed by 0.29 eV, or 23% of the changes' mean size. That met our own marks. It had no case like this one, with such a species on this sort of substrate, so these values' errors may be larger. On the molecules by which we chose the PAW files, r²SCAN's shifts differed on average from those of all-electron PySCF, whose whole core relaxes, by 0.03 eV for F (3%; 8 molecules; 0.01 eV in the final-state part alone), 0.05 eV for C (1%; 10 molecules; 0.03 eV in the final-state part alone) and 0.34 eV for Ru (5%; 3 molecules; 0.07 eV in the final-state part alone). In tests on Al, Cu or Ru, a line moved by 0.02 eV on average and 0.07 at most with the holes twice as far apart, at the same coverage (6 holes, in PBEsol); by 0.01 eV on average and 0.02 at most with a finer k-mesh (6 holes, in PBEsol); by 0.04 eV on average and 0.14 at most with a cutoff of 600 eV and exact projectors (6 holes, in r²SCAN). At the top of a tall species the holes' distance moved one by 0.11 eV. No thicker slab of a metal was tested. No shift of a surface species from a free molecule was checked against measurements, and such a one also has the error of the face's vacuum level. The lines are for this coverage, and include the field of the species in the other cells. In three PBEsol tests outside metals, a quarter of the coverage moved a line by 0.14 to 0.37 eV, or 14 to 27% of the species' change to the vacuum level. A line also depends on its structure: bonds 0.02 Å shorter moved one molecule's Hf 4f by 0.22 eV.", "substrate": {"about": "Its own lines are of a hole in a supercell of 96 atoms of the bulk crystal, at the slab's calculated lattice. The scales' crystals have lattices of their own, so even a pure metal's line can differ a little from the one that sets its scale.", "binding_energy_eV": {"Ru 3d5/2": {"r²SCAN": 279.99, "RPBE": 280.0, "PBEsol": 279.99}}, "clean_face's_work_function_eV": {"r²SCAN": 5.21, "RPBE": 5.02, "PBEsol": 5.3}, "work_function_with_the_species_in_r²SCAN_eV": 5.06}, "lines": [{"line": "F 1s", "atom": "F1", "which_is": "F in CH2F2, bonded to C, and to Ru of the surface", "atoms_like_it_with_itself": 1, "bond_lengths_ang": {"C": [1.41], "surface Ru": [2.38]}, "height_over_the_clean_face's_outermost_heavy_atom_ang": 1.2, "binding_energy_eV": {"r²SCAN": 686.87, "RPBE": 686.77, "PBEsol": 686.74}, "shifts": [{"from": "free CH2F2's F bonded to C", "eV": {"r²SCAN": -1.63, "RPBE": -1.83, "PBEsol": -1.72}, "initial-state_part_in_r²SCAN_eV": 1.33, "final-state_part_in_r²SCAN_eV": -2.96}], "in_r²SCAN": {"bader_charge_without_and_with_the_hole_e": [-0.68, 0.0], "species'_gain_of_bader_electrons_with_the_hole": 0.25, "correction_for_the_hole's_images_already_included_eV": -0.08}}, {"line": "C 1s", "atom": "C2", "which_is": "C in CH2F2, bonded to 2 H and 2 F", "atoms_like_it_with_itself": 1, "bond_lengths_ang": {"H": [1.09, 1.09], "F": [1.34, 1.41]}, "height_over_the_clean_face's_outermost_heavy_atom_ang": 2.1, "binding_energy_eV": {"r²SCAN": 289.28, "RPBE": 289.07, "PBEsol": 288.96}, "shifts": [{"from": "free CH2F2's C bonded to 2 H and 2 F", "eV": {"r²SCAN": -1.85, "RPBE": -2.03, "PBEsol": -1.95}, "initial-state_part_in_r²SCAN_eV": 0.71, "final-state_part_in_r²SCAN_eV": -2.56}], "in_r²SCAN": {"bader_charge_without_and_with_the_hole_e": [1.08, 0.09], "species'_gain_of_bader_electrons_with_the_hole": 0.44, "correction_for_the_hole's_images_already_included_eV": -0.1}}, {"line": "F 1s", "atom": "F3", "which_is": "F in CH2F2, bonded to C", "atoms_like_it_with_itself": 1, "bond_lengths_ang": {"C": [1.34]}, "height_over_the_clean_face's_outermost_heavy_atom_ang": 3.3, "binding_energy_eV": {"r²SCAN": 687.57, "RPBE": 687.56, "PBEsol": 687.46}, "shifts": [{"from": "free CH2F2's F bonded to C", "eV": {"r²SCAN": -0.93, "RPBE": -1.04, "PBEsol": -1.0}, "initial-state_part_in_r²SCAN_eV": 0.87, "final-state_part_in_r²SCAN_eV": -1.8}], "in_r²SCAN": {"bader_charge_without_and_with_the_hole_e": [-0.66, 0.04], "species'_gain_of_bader_electrons_with_the_hole": 0.3, "correction_for_the_hole's_images_already_included_eV": -0.33}}, {"line": "Ru 3d5/2", "atom": "Ru4", "which_is": "surface Ru bonded to 9 Ru, and to F of the species", "atoms_like_it_with_itself": 1, "bond_lengths_ang": {"Ru": "2.56 to 2.71", "species F": [2.38]}, "height_over_the_clean_face's_outermost_heavy_atom_ang": -1.2, "binding_energy_eV": {"r²SCAN": 279.6, "RPBE": 279.6, "PBEsol": 279.64}, "shifts": [{"from": "the substrate's own line", "eV": {"r²SCAN": -0.4, "RPBE": -0.39, "PBEsol": -0.35}, "initial-state_part_in_r²SCAN_eV": -0.35, "final-state_part_in_r²SCAN_eV": -0.05}], "in_r²SCAN": {"bader_charge_without_and_with_the_hole_e": [0.1, -0.18], "correction_for_the_hole's_images_already_included_eV": 0.0}}], "agreement_of_the_functionals": {"shifts_whose_sign_they_agree_on": 4, "shifts_whose_sign_they_disagree_on": 0, "their_mean_span": "0.13 eV, or 11% of the shifts' mean size"}, "clean_face's_top_atoms'_binding_energies_in_r²SCAN_eV": ["Ru bonded to O and 9 Ru, 1.1 Å deep: 280.10", "Ru bonded to 9 Ru, 1.2 Å deep: 279.49", "Ru bonded to 12 Ru, 3.2 Å deep: 280.20"], "structure": {"about": "In Å, with z along the outward normal. The atoms with lines are numbered, and the rest of the species and the slab's nearest atoms follow.", "cell_ang": [[10.788, 0.0, 0.0], [-5.394, 9.343, 0.0], [0.0, 0.0, 21.0]], "atoms": ["F1 0.00 0.00 0.00", "C2 0.02 -1.09 0.88", "F3 0.02 -0.58 2.12", "Ru4 0.01 -0.15 -2.38", "H -0.90 -1.66 0.71", "H 0.95 -1.64 0.70", "Ru 1.39 0.64 -4.39", "O 2.70 -1.70 -1.16", "Ru 0.02 -1.73 -4.39", "Ru -1.36 0.64 -4.39", "O -2.67 -1.70 -1.16", "Ru -1.26 -2.54 -2.31", "Ru -2.69 -0.06 -2.31", "Ru 1.29 -2.54 -2.31", "Ru -1.42 2.15 -2.31", "Ru 2.72 -0.06 -2.31", "Ru 1.45 2.15 -2.31", "O 0.02 2.96 -1.18"]}, "run_times": ["the ground state of a slab in VASP, in PBEsol and then RPBE and then r²SCAN (73 atoms): 1,024 s on 16 vCPUs (AMD EPYC).", "a core hole of a slab in VASP, in PBEsol and then RPBE and then r²SCAN, 4 runs (73 atoms): 1,366 to 2,684 s each on 16 vCPUs (AMD EPYC)."]}